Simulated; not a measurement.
{"formula": "GdFeCoSi2", "space_group": "I-4m2", "property": "Mössbauer parameters", "of": {"nucleus": "155Gd"}, "method": {"name": "r²SCAN", "program": "dft", "known_error": "In our tests its isomer shifts missed 17 measured ones by 0.02 mm/s on average, of a range of 0.7."}, "notes": ["The parameters are for atoms at rest. Velocities are for the γ ray of 86.5 keV. The coupling is eQVzz, for the ground level's tabulated quadrupole moment Q of +1270 mb (Stone, IAEA, INDC(NDS)-0833, 2021).", "The isomer shift is against a source in SmPd₃, from the density at the nucleus by a straight line that is fitted to the measured shifts of 17 sites. Thirteen of those sites are in closely related silicides, and none is in an oxide. In our tests on three metals, Vzz was 0.4 to 1.6 times the measured one.", "Spin–orbit coupling is left out, which can move the gradients at and beside Gd. In our tests it moved some heavy elements' by next to nothing, and Bi's in Bi₂Se₃ by over half.", "The gradients are those of the magnetic state, whose order, uneven filling of the orbitals or slight distortion can give a site a gradient or an asymmetry that the structure's symmetry forbids.", "The remaining notes are on the crystal's structure and ground state.", "r²SCAN puts the magnetic metals Cr, Fe and Co too low in energy beside many of their compounds, so one that has been made can seem unstable, most of all where that element is among its competing phases.", "r²SCAN can give a metal moments that are too large, or that the real one lacks, and can choose the wrong order."], "structure": {"cell": {"a": 3.942, "c": 9.62}, "sites": [["Gd", "2a", 0, 0, 0], ["Fe", "2c", 0, 0.5, 0.25], ["Co", "2d", 0, 0.5, 0.75], ["Si", "4e", 0, 0, 0.3661]], "relaxed_in": "r²SCAN", "starting_structure": "a calculated one from the Open Quantum Materials Database"}, "values": {"sites": {"Gd": {"isomer_shift_mm_per_s": 0.47, "quadrupole_coupling_mm_per_s": -4.06, "Vzz_1e21_V_per_m2": -9.22, "asymmetry": 0, "Vzz_axis": "along c"}}}, "ground_state": {"method": "r²SCAN", "program": "dft", "energy_above_hull_meV_per_atom": 20, "magnetic_order": "ferrimagnetic"}, "notes_on_the_results": {"notes": ["No hyperfine field is given, since in our tests at Eu and Gd its contact part was 3 to 8 times the whole measured field."]}, "run_times": {"this_property": ["r²SCAN single point with electric field gradients, 2 runs (5 atoms, spin-polarised): 31 s (3,087 k-points) and 54 s (5,400 k-points) on 16 vCPUs (AMD EPYC)."]}}